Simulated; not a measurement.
{"formula": "RaMn2O(PO4)2", "space_group": "C2", "property": "refractive index and optical absorption", "method": {"name": "r²SCAN+U by independent particles, moved to HSE06's gap, without excitons, local fields, phonons or spin–orbit coupling", "program": "dft", "known_error": "We have no test on magnets, and in our tests on 54 other crystals with direct gaps over 1.2 eV, it missed the refractive index measured below the gap by 3% on average."}, "notes": ["In a magnet one shift for all transitions is crude, and those within an ion's own shell, which colour many such crystals, are missing.", "The onsets share the error of HSE06's gap. In our tests on 44 magnetic insulators of 3d metals, HSE06 missed the measured gap, mostly an edge of absorption, by 0.7 eV on average, and was usually too wide.", "Coordinates of k are in the reciprocal axes of the conventional cell.", "The remaining notes are on the crystal's structure and ground state.", "Nearly all the compounds of Ra from which the hull is built are copies of like elements' compounds, so a missing competing phase is likelier than usual.", "In our tests on oxides, the gap in r²SCAN with a U missed measured ones by 0.5 eV on average, and was about as often too wide as too narrow.", "r²SCAN+U can choose the wrong magnetic order, or give one to a crystal that really has none."], "caution": "The crystal's structure or ground state is in some doubt; see the notes after the results.", "values": {"refractive_index_at_long_wavelengths": 1.8, "electronic_permittivity": 3.23, "refractive_index_at_589_nm": 1.84, "refractive_index_at_589_nm_by_polarisation": {"along b": 1.79, "at 40° from c": 1.85, "at 47° from a": 1.89}, "birefringence_at_long_wavelengths": 0.088, "birefringence_at_589_nm": 0.098, "abbe_number": 23, "onset_of_direct_absorption_at_1_per_μm_eV": 3.43, "onset_above_band_gap_eV": 0.06, "onset_of_direct_absorption_at_10_per_μm_eV": 3.98, "direct_absorption_at_589_nm_per_μm": 0, "efficiency_of_an_ideal_solar_cell_0.5_μm_thick_by_direct_absorption_percent": 1.4}, "structure": {"cell": {"a": 9.133, "b": 5.115, "c": 8.222, "beta": 96.49}, "sites": [["Ra", "2a", 0, 0, 0], ["Mn", "4c", 0.1357, 0.5294, 0.6332], ["P", "4c", 0.179, 0.4933, 0.264], ["O", "2b", 0, 0.715, 0.5], ["O", "4c", 0.0122, 0.4755, 0.2028], ["O", "4c", 0.2071, 0.3857, 0.4406], ["O", "4c", 0.2302, 0.7756, 0.2409], ["O", "4c", 0.2351, 0.8033, 0.8339]], "relaxed_in": "r²SCAN+U (U = 1.7 eV on Mn)", "starting_structure": "a guess, made by putting other elements into another crystal's structure, with its cell estimated from like compounds, by learned potentials and a fit to DFT's volumes"}, "ground_state": {"method": "r²SCAN+U", "program": "dft", "energy_above_hull_meV_per_atom": 26, "magnetic_order": "ferromagnetic", "kind_of_order_is_decided_in_this_method": false}, "notes_on_the_results": {"notes": ["Every transition is moved up by 1.57 eV, which makes the least direct gap 3.42 eV, as in HSE06. The band gap in HSE06 is 3.37 eV, and without phonons nothing is absorbed between the two.", "The transition across r²SCAN+U's least direct gap, at the zone-boundary point k = (1, 0, 0), is weak: its Kane energy 2|p|²/m is 0.02 eV, as a mean over polarisations. No transition at that point up to 3.0 eV higher has a mean Kane energy of 1 eV.", "Some polarisation reaches 1 per μm at 3.42 eV, and at 3.73 eV all of them do, a spread of 0.31 eV. The first polarisation lies at 27° from c and the last at 39° from c, 66° apart. In between, the strongest absorption falls back to 0.95 per μm, at 3.68 eV.", "Up to 10 eV, the mean ε₂, smoothed by 0.1 eV, has 6 peaks, of which the lowest in energy and the most prominent are 0.93 at 4.0 eV, 2.2 at 4.7 eV, 1.0 at 5.6 eV and 2.1 at 7.8 eV.", "The remaining notes are on the crystal's structure and ground state.", "The magnetic order is undecided, since the lowest states are too close to rank with confidence."]}, "run_times": {"this_property": ["HSE06 single point with band energies (14 atoms, 48 k-points, bands at 4 k-points, spin-polarised): 82 s on 16 vCPUs (Intel Xeon).", "r²SCAN+U single point with independent-particle optics, 2 runs (14 atoms, 256 k-points, spin-polarised): 92 s (1 k-point for the optics, 36 empty bands) and 19 min (57 empty bands, k·p interpolation between the k-points) on 16 vCPUs (Intel Xeon).", "Together these used 5.8 vCPU-hours."]}}